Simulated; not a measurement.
{"material": "amorphous Ge₃₇Ga₃₀Te₃₃", "family": "selector and phase-change alloys", "design": {"base": "Te", "second": "Ge", "second_percent": 37, "third": "Ga", "third_percent": 30, "fourth": null, "fourth_percent": 0}, "nominal_atomic_percent": {"Ga": 30.0, "Ge": 37.0, "Te": 33.0}, "method": "One cell of this glass, which learned potentials quenched from the melt and DFT then relaxed. One cell's values scatter about the glass's. The melts were cooled under a load, which was chosen to bring six trial glasses near their measured densities. So fast a quench leaves more disorder than a real glass has, and the composition may really crystallise or unmix. VASP then calculated the cells in r²SCAN+rVV10 at one k-point, without spin. A cell counts as relaxed if no force is over 0.15 eV/Å. A learned potential proposes how the ions follow a strain or a field, and directions in which it slides are pinned. That can leave one cell's modulus a fifth too high. The moduli are Voigt's averages, an upper bound. Neighbours are counted within 0.4 Å of the sum of their covalent radii but not across four-membered rings, and their means are over the atoms. The mean bond length averages each kind of bond's median. The formation energy is from the elements' crystals and molecules, whose runs had their own cutoff and k-meshes, with no correction. The electrons' responses are plain r²SCAN's. The spectrum is of independent electrons on a finer mesh, with the empty bands raised by HSE06's shift. Tauc's line is fitted where α is 100,000 to 400,000 per cm. The index is at 1550 nm, from that spectrum alone. The index leaves out the defects' absorption, below the Tauc gap or under 0.25 eV in r²SCAN. A nearly gapless cell's index can be a fifth from the others'.", "check_against_measurements": {"summary": "Against measurements on chalcogenide films and glasses, this method's mean error, and its root-mean-square error in a change, were: density 3% low and 4% (32 cases, and 1 with no value); Young's modulus 14% low and 20% (32 cases); index 7% high and 11% (18 cases); dielectric constant κ 4% high and 24% (8 cases, and 2 with no value); Tauc gap 22% low and 29% (27 cases). Over amorphous materials of all sorts, they were 1% high and 2% for 50 bond lengths, and 1% high and 13% for 53 coordination numbers. Between like materials the Tauc gap did no better than predicting no change. There were too few cases to judge dielectric constant κ. No formation energy or thermal conductivity was compared.", "properties": {"density": {"bar": "met", "least_change_taken_as_resolved": "10%"}, "Young's modulus": {"bar": "missed, with an error in a change of 20%, against a bar of 13% and 44% for predicting no change", "least_change_taken_as_resolved": "22%"}, "refractive index": {"bar": "missed, with an error in a change of 11%, against a bar of 3.5% and 22% for predicting no change", "least_change_taken_as_resolved": "13%"}, "mean bond length": {"bar": "missed, with an error in a change of 2.7% among films, against a bar of 2% and 22% for predicting no change", "least_change_taken_as_resolved": "4%"}, "mean coordination number": {"bar": "missed, with an error in a change of 13% (15% among films), against a bar of 10% and 69% for predicting no change", "least_change_taken_as_resolved": "17%"}}, "failed": {"Tauc gap, between like materials": "an error in a change of 29%, against a bar of 9% and 24% for predicting no change"}}, "atoms_in_the_cell": {"Ga": 30, "Ge": 37, "Te": 33}, "density_g_per_cm3": 5.416, "youngs_modulus_gpa": 53.717, "mean_coordination": 3.58, "mean_bond_length_angstrom": 2.586, "formation_energy_ev_per_atom": -0.069, "bulk_modulus_gpa": 32.839, "shear_modulus_gpa": 21.883, "failures": [], "structure_from_the_learned_potential": {"cubic_cell_side_angstrom": 14.076, "positions_angstrom": {"Ga": [[12.936, 11.829, 9.109], [11.456, 4.563, 11.626], [10.543, 8.522, 12.589], [7.209, 4.126, 11.375], [11.866, 12.771, 5.104], [4.914, 6.433, 0.614], [3.499, 11.615, 10.381], [8.728, 4.506, 1.897], [11.554, 2.051, 0.499], [1.121, 5.696, 10.503], [6.419, 2.669, 8.319], [8.975, 2.284, 4.287], [6.712, 9.197, 12.037], [2.23, 12.224, 0.23], [0.764, 9.826, 7.219], [12.156, 9.533, 2.115], [4.746, 0.83, 12.376], [0.289, 0.424, 2.71], [10.563, 7.97, 10.087], [1.822, 3.084, 6.626], [13.645, 5.132, 8.699], [0.251, 9.214, 12.067], [4.258, 6.281, 6.969], [6.039, 12.864, 13.092], [5.224, 1.78, 4.703], [10.092, 9.5, 8.279], [13.743, 8.349, 5.64], [7.771, 7.649, 5.597], [3.518, 6.031, 4.671], [8.321, 0.654, 2.64]], "Ge": [[11.342, 5.691, 9.497], [13.636, 6.025, 6.382], [7.257, 11.062, 3.601], [3.22, 12.145, 4.812], [7.731, 11.654, 5.937], [10.469, 7.773, 2.573], [10.83, 6.166, 13.285], [6.569, 1.075, 6.575], [7.87, 4.572, 4.374], [10.103, 7.174, 4.933], [11.439, 11.881, 2.808], [3.226, 4.293, 10.925], [1.327, 4.95, 5.061], [8.163, 7.598, 10.91], [4.567, 6.419, 10.698], [5.135, 12.187, 3.11], [2.265, 1.915, 2.454], [6.63, 6.365, 7.304], [7.778, 4.296, 6.938], [8.443, 5.838, 12.637], [1.361, 1.285, 10.97], [8.483, 9.512, 13.67], [6.786, 8.609, 3.519], [9.026, 1.072, 6.411], [8.22, 8.127, 1.611], [10.143, 4.507, 7.704], [11.442, 5.147, 5.692], [6.809, 6.021, 9.708], [7.305, 6.076, 0.696], [10.903, 5.629, 1.547], [9.001, 12.366, 2.386], [12.296, 3.772, 2.121], [2.914, 10.173, 8.324], [1.707, 11.193, 12.086], [11.278, 3.139, 4.21], [5.043, 3.295, 12.353], [9.818, 12.872, 6.487]], "Te": [[3.44, 4.359, 0.087], [5.64, 0.588, 2.341], [5.609, 12.798, 6.936], [13.952, 12.988, 11.272], [4.682, 11.202, 0.679], [3.667, 0.168, 9.903], [12.293, 2.204, 12.071], [0.778, 4.264, 2.552], [7.475, 1.713, 10.476], [12.373, 10.19, 13.588], [12.457, 13.656, 1.018], [0.057, 2.49, 8.436], [3.909, 9.662, 5.916], [6.152, 11.457, 10.802], [1.253, 11.965, 2.736], [0.618, 6.78, 12.802], [10.272, 12.143, 8.985], [2.734, 1.083, 5.212], [5.303, 4.193, 3.706], [12.938, 1.197, 4.955], [0.183, 8.35, 3.094], [8.872, 2.17, 0.492], [13.262, 9.223, 9.587], [11.272, 9.399, 5.854], [2.31, 0.727, 13.728], [4.34, 8.175, 12.666], [7.539, 9.59, 7.48], [8.637, 12.188, 13.837], [10.546, 1.991, 8.277], [2.88, 7.554, 8.941], [14.024, 12.385, 6.767], [4.205, 7.91, 2.824], [3.942, 3.83, 8.254]]}}, "structure_relaxed_by_dft": {"cubic_cell_side_angstrom": 14.021, "positions_angstrom": {"Ga": [[12.83, 11.621, 9.147], [11.412, 4.472, 11.587], [10.483, 8.477, 12.657], [7.327, 4.12, 11.278], [11.805, 12.656, 5.173], [4.933, 6.53, 0.532], [3.556, 11.661, 10.411], [8.704, 4.543, 1.825], [11.414, 2.022, 0.449], [1.152, 5.662, 10.598], [6.357, 2.815, 8.109], [9.07, 2.301, 4.27], [6.716, 9.318, 12.006], [2.229, 12.166, 0.301], [0.862, 9.856, 6.963], [12.197, 9.517, 2.098], [4.627, 0.769, 12.422], [0.223, 0.421, 2.771], [10.648, 7.881, 10.058], [1.79, 3.137, 6.589], [13.647, 5.178, 8.728], [0.283, 9.158, 12.089], [4.176, 6.598, 6.834], [6.024, 12.845, 13.144], [5.089, 1.72, 4.683], [9.96, 9.324, 8.255], [13.668, 8.308, 5.566], [7.757, 6.926, 4.944], [3.499, 6.019, 4.587], [8.253, 0.661, 2.69]], "Ge": [[11.318, 5.608, 9.478], [13.676, 6.034, 6.406], [7.172, 10.959, 3.652], [3.137, 12.117, 4.821], [7.619, 11.422, 6.025], [10.517, 7.791, 2.574], [10.85, 6.088, 13.24], [6.546, 1.052, 6.49], [7.697, 4.492, 4.276], [10.187, 7.074, 4.892], [11.402, 11.79, 2.862], [3.323, 4.338, 10.95], [1.32, 4.958, 4.975], [8.12, 7.664, 10.882], [4.68, 6.429, 10.593], [5.049, 12.092, 3.134], [2.237, 1.818, 2.458], [6.597, 6.864, 7.171], [7.783, 4.51, 6.898], [8.467, 5.861, 12.535], [1.231, 1.298, 10.895], [8.474, 9.597, 13.633], [6.694, 8.545, 3.391], [8.99, 0.975, 6.344], [8.26, 8.198, 1.587], [10.145, 4.524, 7.653], [11.534, 5.073, 5.646], [6.943, 5.99, 9.52], [7.313, 6.147, 0.641], [10.918, 5.627, 1.574], [8.956, 12.289, 2.509], [12.329, 3.736, 1.989], [2.799, 10.217, 8.438], [1.764, 11.133, 12.079], [11.347, 3.139, 4.108], [5.156, 3.167, 12.147], [9.735, 12.665, 6.54]], "Te": [[3.645, 4.336, 14.004], [5.593, 0.527, 2.343], [5.581, 12.743, 7.04], [13.908, 12.871, 11.231], [4.669, 11.093, 0.674], [3.613, 0.26, 9.854], [12.041, 2.033, 11.928], [0.84, 4.266, 2.412], [7.856, 1.784, 10.179], [12.312, 10.183, 13.504], [12.352, 13.603, 1.074], [13.967, 2.512, 8.377], [3.582, 9.6, 5.885], [6.216, 11.562, 10.76], [1.18, 11.858, 2.796], [0.696, 6.752, 12.928], [10.164, 11.974, 9.075], [2.647, 1.033, 5.318], [5.15, 4.108, 3.596], [12.838, 1.147, 5.029], [0.215, 8.136, 2.991], [8.712, 2.171, 0.457], [13.162, 8.993, 9.651], [11.139, 9.357, 5.839], [2.265, 0.751, 13.7], [4.357, 8.223, 12.531], [7.315, 9.434, 7.778], [8.654, 12.282, 13.869], [10.25, 1.967, 8.495], [2.856, 7.564, 8.979], [13.947, 12.385, 6.87], [4.096, 7.931, 2.729], [3.94, 4.007, 8.132]]}}, "run_times": ["melt and quench on a learned NEP in LAMMPS, and an anneal on PET-MAD-S 1.6, 6 runs (100 atoms): 1,124 to 1,143 s each on 4 vCPUs (AMD EPYC).", "r²SCAN+rVV10 relaxation in VASP, 6 runs (100 atoms): 351 to 1,112 s each on 16 vCPUs (AMD EPYC, Intel Xeon).", "r²SCAN response to a field in VASP, with no result: 87 s on 16 vCPUs (AMD EPYC).", "r²SCAN+rVV10 elastic constants in VASP, 6 runs (100 atoms): 679 to 1,278 s each on 16 vCPUs (AMD EPYC, Intel Xeon).", "HSE06 levels in VASP, 4 runs (100 atoms): 175 to 232 s each on 16 vCPUs (AMD EPYC, Intel Xeon).", "r²SCAN optical spectrum in VASP, 4 runs (100 atoms): 402 to 572 s each on 16 vCPUs (AMD EPYC, Intel Xeon).", "r²SCAN response to a field in VASP, 3 runs (100 atoms): 2,125 to 2,803 s each on 16 vCPUs (AMD EPYC).", "r²SCAN+rVV10 force constants in VASP, 3 runs (100 atoms): 557 to 704 s each on 16 vCPUs (AMD EPYC)."]}